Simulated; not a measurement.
{"guest": "Sc", "face": "δ-Ni₂Si(100)", "about": "Sc in place of Ni, from the face inwards. That bears on whether it gathers at the face of a growing film of Ni2Si, or is buried in it. The face was cut from the crystal with a = 5.02, b = 3.71, c = 7.04 Å, with Ni outermost.", "method": "Plane-wave PAW DFT in VASP 6.6.1, with its usual datasets at 450 eV. rev-vdW-DF2 made the structures, from the proposals of the learned potential PET-MAD. RPBE, BEEF-vdW and r²SCAN+rVV10 are single points on those, with all lengths scaled to each one's own lattice. The face is an ideal one, in a small cell with no other defect, and energies are electronic unless they say otherwise. The slab is Ni40Si20, 11.9 Å thick with its lowest 24 atoms held, in a cell of 0.52 nm² by 25.6 Å. Its k-mesh is 3×3 for structures and 4×5 shifted for energies, which are extrapolated from a Gaussian smearing of 0.2 eV, and have a dipole correction. The slab's runs have no spin, and each state was tested for a magnet from one start in rev-vdW-DF2. As the clean slab relaxed, an atom moved by 0.44 Å from the ideal cut. Against rev-vdW-DF2's, lengths are +1.2% in RPBE, +0.7% in BEEF-vdW, -0.9% in r²SCAN+rVV10. The guest is counted from solid Sc, and the atom that it replaces from ferromagnetic solid Ni, which needn't be in equilibrium with this compound.", "search": "One Ni atom was replaced in each of 4 of its planes, which belong to 2 unlike sublattices. Energies are compared within each. At each site, PET-MAD relaxed 32 starts up to 1.5 Å off the site, and DFT the lowest one or two that stayed within 2.4 Å of it and left the other atoms on theirs. Any structure in which whole planes of the film had slid was set aside, even if lower, since these values are for the unfaulted film. The guest may be lower between the atoms, on top of the face, or where a neighbour has filled the site, none of which is sought here, and nor is any barrier.", "known_errors": ["Our check against measurements, mostly quoted ones, had only lone atoms in pure metals, with no halogen and only two on a lattice site. It added the interstitials' zero-point energies. For the deepest H's energy against the enthalpy of solution in the bulk, in 14 cases (H), rev-vdW-DF2 was off by a mean 0.11 eV (24% of their mean size), and by 21% in the changes between them, which met our mark. The first figure is 42% in RPBE, 52% in BEEF-vdW and 23% in r²SCAN+rVV10. For the face's state against the deepest, beside the enthalpy of segregation, in 15 cases (C, S, Si and H), rev-vdW-DF2 was off by a mean 0.29 eV (23% of their mean size), and by 56% in the changes between them, which missed our mark. The first figure is 25% in RPBE, 25% in BEEF-vdW and 30% in r²SCAN+rVV10. Those on a lattice site were off by 0.70 eV (50%) and 0.75 eV (79%), against measurements that we had marked beforehand as weak.", "In random samples, the differences between a case's states and tops moved by a mean 0.01 eV (1% of their mean size) and at most 0.10 eV, in 174 cases, with two more k-points each way in rev-vdW-DF2. Lone atoms' formation energies then moved by a mean 0.01 eV (1% of their mean size) and at most 0.14 eV, in 171 cases. The Bader charges' grid wasn't tested.", "Our DFT code, a second code with its own datasets, differed on the energies between states and tops by a mean 0.02 eV (1% of their mean size) and at most 0.14 eV, in 122 cases, and in r²SCAN+rVV10 by a mean 0.02 eV (1% of their mean size) and at most 0.15 eV, in 122 cases. It didn't repeat the formation energies.", "On lattice sites, a larger slab moved those differences in rev-vdW-DF2 by a mean 0.11 eV (13% of their mean size) and at most 0.53 eV, in 18 cases, and the formation energies by a mean 0.09 eV (5% of their mean size) and at most 0.59 eV, in 20 cases.", "Between the atoms, a larger slab moved those differences in rev-vdW-DF2 by a mean 0.08 eV (4% of their mean size) and at most 0.37 eV, in 9 cases, and the formation energies by a mean 0.05 eV (4% of their mean size) and at most 0.20 eV, in 9 cases.", "With three times the starts, on the same potential, 1 of 119 states and 1 of 15 tops were new or over 0.05 eV lower."], "sites": [{"site_under_the_outermost_atoms_Å": 0.0, "sublattice": "A", "the_guest_lies": "in the site", "formation_energy_eV": {"rev-vdW-DF2": -0.93, "RPBE": -0.74, "BEEF-vdW": -0.84, "r²SCAN+rVV10": -1.05, "range": "0.31 eV, 35% of their mean size", "signs": "agree"}, "energy_over_that_at_4.4_Å_eV": {"rev-vdW-DF2": -1.1, "RPBE": -0.97, "BEEF-vdW": -1.07, "r²SCAN+rVV10": -1.48, "range": "0.51 eV, 44% of their mean size", "signs": "agree"}, "in_rev-vdW-DF2": {"move_off_the_site_Å": 0.55, "height_over_the_clean_face's_outermost_atoms_Å": 0.53, "nearest_neighbours_Å": {"Si": [2.65, 2.68, 2.68], "Ni": [2.7, 2.72, 2.73, 2.88]}, "bader_charge_e": 1.36, "largest_move_of_a_film_atom_Å": 0.33, "it_and_its_neighbours_Å": "Sc 0.00 0.00 0.53; Si -2.11 -1.12 -0.62; Si 0.19 2.25 -0.91; Si 1.98 -1.12 -0.89; Ni 2.15 1.13 -0.64; Ni -1.78 1.08 -1.22; Ni -0.10 -2.09 -1.22; Ni 0.49 0.24 -2.30"}}, {"site_under_the_outermost_atoms_Å": 0.7, "sublattice": "B", "the_guest_lies": "beside or over the vacancy, rather than in it", "formation_energy_eV": {"rev-vdW-DF2": -0.24, "RPBE": -0.1, "BEEF-vdW": -0.19, "r²SCAN+rVV10": -0.3, "range": "0.20 eV, 96% of their mean size", "signs": "agree"}, "energy_over_that_at_3.8_Å_eV": {"rev-vdW-DF2": -0.92, "RPBE": -0.9, "BEEF-vdW": -0.93, "r²SCAN+rVV10": -1.24, "range": "0.34 eV, 34% of their mean size", "signs": "agree"}, "in_rev-vdW-DF2": {"move_off_the_site_Å": 1.17, "height_over_the_clean_face's_outermost_atoms_Å": 0.49, "nearest_neighbours_Å": {"Ni": [2.54, 2.95, 2.98], "Si": [2.61, 2.66, 2.68]}, "bader_charge_e": 1.33, "largest_move_of_a_film_atom_Å": 0.25, "it_and_its_neighbours_Å": "Sc 0.00 0.00 0.49; Ni -2.18 -1.19 -0.05; Si 2.11 1.06 -0.64; Si -2.07 0.99 -0.85; Si -0.30 -2.35 -0.77; Ni 0.05 1.90 -1.77; Ni 1.62 -1.12 -1.75"}}, {"site_under_the_outermost_atoms_Å": 3.8, "sublattice": "B", "the_guest_lies": "in the site", "formation_energy_eV": {"rev-vdW-DF2": 0.68, "RPBE": 0.8, "BEEF-vdW": 0.74, "r²SCAN+rVV10": 0.94, "range": "0.26 eV, 33% of their mean size", "signs": "agree"}, "in_rev-vdW-DF2": {"move_off_the_site_Å": 0.38, "height_over_the_clean_face's_outermost_atoms_Å": -3.4, "nearest_neighbours_Å": {"Si": [2.54, 2.57, 2.57, 2.75, 3.01], "Ni": [2.57, 2.57, 2.68, 2.73, 2.82, 2.82, 2.82, 2.82, 2.88]}, "bader_charge_e": 1.33, "largest_move_of_a_film_atom_Å": 0.56, "it_and_its_neighbours_Å": "Sc 0.00 0.00 -3.40; Si -2.23 -1.18 -3.72; Si 2.24 -1.18 -2.99; Si 0.29 2.52 -2.99; Ni 0.25 -2.30 -2.29; Ni -1.76 1.50 -2.29; Ni 1.90 1.00 -1.79; Ni 2.27 1.20 -4.34; Si -0.27 -0.15 -6.13; Ni -0.04 2.03 -5.36; Ni 1.65 -1.18 -5.36; Ni -2.27 0.89 -4.82; Ni -0.55 -2.37 -4.82; Ni -1.89 -1.00 -1.46; Si -0.03 -0.01 -0.39"}}, {"site_under_the_outermost_atoms_Å": 4.4, "sublattice": "A", "the_guest_lies": "in the site", "formation_energy_eV": {"rev-vdW-DF2": 0.17, "RPBE": 0.23, "BEEF-vdW": 0.23, "r²SCAN+rVV10": 0.43, "range": "0.26 eV, 98% of their mean size", "signs": "agree"}, "in_rev-vdW-DF2": {"move_off_the_site_Å": 0.23, "height_over_the_clean_face's_outermost_atoms_Å": -4.17, "nearest_neighbours_Å": {"Ni": [2.58, 2.58, 2.59, 2.69, 2.73, 2.73, 2.77, 2.8], "Si": [2.62, 2.62, 2.68, 2.7, 2.7]}, "bader_charge_e": 1.36, "largest_move_of_a_film_atom_Å": 0.44, "it_and_its_neighbours_Å": "Sc 0.00 0.00 -4.17; Ni 0.00 2.10 -2.67; Ni 1.73 -1.18 -2.67; Ni -2.24 -1.18 -3.62; Si 1.46 -1.46 -5.78; Si -0.38 2.03 -5.78; Si 2.17 1.15 -3.12; Ni -0.60 -0.31 -1.57; Si -2.10 1.04 -2.84; Si -0.32 -2.32 -2.83; Ni -0.59 -2.44 -5.26; Ni -2.34 0.89 -5.26; Ni -0.60 -0.32 -6.86; Ni 1.61 0.85 -6.30"}}], "doubts": ["Some of these results are doubtful; see the notes after them."], "notes_on_the_results": {"doubts": ["The clean slab may be a magnet, as its test with spin gave no usable energy.", "The state at 0.7 Å may be a magnet, as its test with spin gave no usable energy.", "The state at 3.8 Å has a whole plane of the film shifted sideways by 0.3 Å, so its energy may depend on the slab's size."]}, "run_times": ["rev-vdW-DF2 single points on a crystal at several volumes in VASP, 3 runs (1 to 12 atoms): 356 to 1,033 s each on 16 vCPUs (AMD EPYC).", "RPBE single points on a crystal at several volumes in VASP, 3 runs (1 to 12 atoms): 41 to 621 s each on 16 vCPUs (AMD EPYC).", "BEEF-vdW single points on a crystal at several volumes in VASP, 3 runs (1 to 12 atoms): 380 to 1,097 s each on 16 vCPUs (AMD EPYC).", "r²SCAN+rVV10 single points on a crystal at several volumes in VASP, 3 runs (1 to 12 atoms): 106 to 1,146 s each on 16 vCPUs (AMD EPYC).", "a search with the learned potential PET-MAD, 5 runs (60 atoms): 35 to 67 s each on 16 vCPUs (AMD EPYC, Intel Xeon).", "rev-vdW-DF2 relaxation of a slab in VASP, with the learned potential PET-MAD choosing the steps, 7 runs (60 atoms): 646 to 1,276 s each on 16 vCPUs (AMD EPYC, Intel Xeon).", "rev-vdW-DF2 single point on a slab in VASP, with Bader's charges by critic2, 6 runs (60 atoms): 455 to 893 s each on 16 vCPUs (AMD EPYC, Intel Xeon).", "RPBE, BEEF-vdW and r²SCAN+rVV10 single points on a slab in VASP, 5 runs (60 atoms): 2,435 to 4,577 s each on 16 vCPUs (AMD EPYC).", "rev-vdW-DF2 test for spin in VASP, 5 runs (60 atoms): 5,342 to 7,034 s each on 16 vCPUs (AMD EPYC, Intel Xeon)."]}